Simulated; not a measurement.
{"formula": "NaPr3Ge4O13", "space_group": "P-1", "property": "electric field gradients and quadrupole couplings", "method": {"name": "r²SCAN", "program": "our DFT code", "known_error": "In our tests on 74 crystals, 83 quadrupole couplings of various elements lay typically 10% from the measured ones, and within 25% four times in five, though small ones can be far off."}, "notes": ["The gradients are for atoms at rest. Vzz is the tensor's principal value of largest size. A coupling is the size of eQVzz/h, for the isotope's tabulated quadrupole moment Q (Stone, IAEA, INDC(NDS)-0833, 2021). A site's number counts its element's sites in the structure's order.", "Any hyperfine field from the 4f moments of Pr is left out.", "The remaining notes are on the crystal's structure and ground state.", "Pr is calculated as trivalent, with its 4f electrons held in the core, so their moment and levels are left out. Its PAW file is pslibrary's, regenerated with an added f projector that was set by agreement with VASP.", "Pr's filled 4f level can really lie above the anions' bands, and narrow the gap greatly.", "The gap in r²SCAN is usually too narrow, unless a real 4f level lies inside it."], "caution": "Some of these results are doubtful; see the notes after them.", "structure": {"cell": {"a": 6.884, "b": 7.122, "c": 11.959, "alpha": 102.26, "beta": 98.69, "gamma": 91.27}, "sites": [["Na", "2i", 0.1243, 0.3089, 0.3489], ["Pr", "2i", 0.0495, 0.8254, 0.3539], ["Pr", "2i", 0.2784, 0.5881, 0.8649], ["Pr", "2i", 0.4465, 0.9609, 0.1666], ["Ge", "2i", 0.1158, 0.1022, 0.8997], ["Ge", "2i", 0.2251, 0.4376, 0.1226], ["Ge", "2i", 0.3091, 0.6558, 0.5951], ["Ge", "2i", 0.4059, 0.2231, 0.5656], ["O", "2i", 0.0506, 0.2912, 0.0097], ["O", "2i", 0.0644, 0.5133, 0.2201], ["O", "2i", 0.1019, 0.9898, 0.1929], ["O", "2i", 0.1499, 0.6139, 0.4678], ["O", "2i", 0.1892, 0.0809, 0.5179], ["O", "2i", 0.2464, 0.2262, 0.8178], ["O", "2i", 0.2453, 0.808, 0.7158], ["O", "2i", 0.2868, 0.9518, 0.9553], ["O", "2i", 0.322, 0.4375, 0.6491], ["O", "2i", 0.3563, 0.609, 0.0726], ["O", "2i", 0.4081, 0.8537, 0.3446], ["O", "2i", 0.408, 0.2938, 0.1676], ["O", "2i", 0.4543, 0.2829, 0.4345]], "relaxed_in": "r²SCAN", "starting_structure": "a calculated one from the Materials Project"}, "values": {"sites": {"Na": {"Vzz_1e21_V_per_m2": 0.98, "asymmetry": 0.6, "Vzz_axis": "at 80° to its shortest bond (to O)", "isotope": "23Na", "quadrupole_coupling_size_MHz": 2.46, "highest_NQR_line_MHz": 1.3}, "Pr1": {"Vzz_1e21_V_per_m2": null}, "Pr2": {"Vzz_1e21_V_per_m2": null}, "Pr3": {"Vzz_1e21_V_per_m2": null}, "Ge1": {"Vzz_1e21_V_per_m2": -5.86, "asymmetry": 0.73, "isotope": "73Ge", "quadrupole_coupling_size_MHz": 27.8, "highest_NQR_line_MHz": 4.42}, "Ge2": {"Vzz_1e21_V_per_m2": 6.81, "asymmetry": 0.8, "isotope": "73Ge", "quadrupole_coupling_size_MHz": 32.3, "highest_NQR_line_MHz": 5.09}, "Ge3": {"Vzz_1e21_V_per_m2": -11.1, "asymmetry": 0.5, "isotope": "73Ge", "quadrupole_coupling_size_MHz": 52.7, "highest_NQR_line_MHz": 8.6}, "Ge4": {"Vzz_1e21_V_per_m2": -9.27, "asymmetry": 0.53, "isotope": "73Ge", "quadrupole_coupling_size_MHz": 43.9, "highest_NQR_line_MHz": 7.15}, "O1": {"Vzz_1e21_V_per_m2": 9.79, "asymmetry": 0.72, "isotope": "17O", "quadrupole_coupling_size_MHz": 6.06, "highest_NQR_line_MHz": 1.68}, "O2": {"Vzz_1e21_V_per_m2": 9.43, "asymmetry": 0.19, "isotope": "17O", "quadrupole_coupling_size_MHz": 5.84, "highest_NQR_line_MHz": 1.74}, "O3": {"Vzz_1e21_V_per_m2": 9.69, "asymmetry": 0.02, "isotope": "17O", "quadrupole_coupling_size_MHz": 6.0, "highest_NQR_line_MHz": 1.8}, "O4": {"Vzz_1e21_V_per_m2": 9.47, "asymmetry": 0.12, "isotope": "17O", "quadrupole_coupling_size_MHz": 5.86, "highest_NQR_line_MHz": 1.75}, "O5": {"Vzz_1e21_V_per_m2": 8.75, "asymmetry": 0.11, "isotope": "17O", "quadrupole_coupling_size_MHz": 5.42, "highest_NQR_line_MHz": 1.62}, "O6": {"Vzz_1e21_V_per_m2": 7.36, "asymmetry": 0.1, "isotope": "17O", "quadrupole_coupling_size_MHz": 4.56, "highest_NQR_line_MHz": 1.36}, "O7": {"Vzz_1e21_V_per_m2": 8.71, "asymmetry": 0.24, "isotope": "17O", "quadrupole_coupling_size_MHz": 5.39, "highest_NQR_line_MHz": 1.6}, "O8": {"Vzz_1e21_V_per_m2": 9.9, "asymmetry": 0.04, "isotope": "17O", "quadrupole_coupling_size_MHz": 6.13, "highest_NQR_line_MHz": 1.84}, "O9": {"Vzz_1e21_V_per_m2": -8.87, "asymmetry": 0.89, "isotope": "17O", "quadrupole_coupling_size_MHz": 5.49, "highest_NQR_line_MHz": 1.48}, "O10": {"Vzz_1e21_V_per_m2": 9.23, "asymmetry": 0.21, "isotope": "17O", "quadrupole_coupling_size_MHz": 5.71, "highest_NQR_line_MHz": 1.7}, "O11": {"Vzz_1e21_V_per_m2": 10.3, "asymmetry": 0.24, "isotope": "17O", "quadrupole_coupling_size_MHz": 6.37, "highest_NQR_line_MHz": 1.89}, "O12": {"Vzz_1e21_V_per_m2": 8.31, "asymmetry": 0.12, "isotope": "17O", "quadrupole_coupling_size_MHz": 5.15, "highest_NQR_line_MHz": 1.54}, "O13": {"Vzz_1e21_V_per_m2": 10.8, "asymmetry": 0.66, "isotope": "17O", "quadrupole_coupling_size_MHz": 6.66, "highest_NQR_line_MHz": 1.86}}}, "ground_state": {"method": "r²SCAN", "program": "our DFT code", "energy_above_hull_meV_per_atom": 0, "magnetic_order_without_4f_moments": "none"}, "notes_on_the_results": {"notes": ["In 10²¹ V/m², Vzz comes out as −12.8 (asymmetry 0.71) at Pr1, +9.54 (asymmetry 0.83) at Pr2 and +13.9 (asymmetry 0.66) at Pr3. That isn't given as a value, since the 4f electrons are frozen as a round shell, which leaves out their own gradient.", "Where the asymmetry is near 1, Vzz's sign and axis say little."]}, "run_times": {"this_property": ["Our DFT code, r²SCAN single point with electric field gradients (42 atoms, 90 k-points): 45 s on 16 vCPUs (AMD EPYC)."]}}